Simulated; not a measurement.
{"formula": "NbBr3Cl", "space_group": "C2/m", "property": "band gap", "method": {"name": "HSE06, without phonons or spin–orbit coupling, but for the values that name the coupling", "program": "dft", "known_error": "We have no test on such crystals, and in our tests on other compounds of early transition metals HSE06 was usually wider than the measured gap, mostly an edge of absorption, by 0.4 to 1.0 eV."}, "notes": ["HSE06's band edges were sought on its k-mesh, at points where the ground state's bands lie at or near their edges, and where its own levels pointed to a narrower gap. So a place that symmetry doesn't fix is usually taken from those bands, and is only rough.", "Coordinates of k are in the reciprocal axes of the conventional cell."], "values": {"band_gap_eV": 1.78, "gap_type": "indirect", "valence_top_at": "near k = (0.58, 0.17, −0.62)", "conduction_bottom_at": "Γ", "least_direct_gap_eV": 1.82, "least_direct_gap_at": "near k = (0.15, 0, −0.1)", "band_gap_with_spin_orbit_eV": 1.77}, "structure": {"cell": {"a": 12.173, "b": 7.049, "c": 8.601, "beta": 131.71}, "sites": [["Nb", "4g", 0, 0.2136, 0], ["Br", "4i", 0.3045, 0, 0.8424], ["Br", "8j", 0.0346, 0.2467, 0.3153], ["Cl", "4i", 0.2084, 0, 0.1682]], "relaxed_in": "r²SCAN+rVV10", "starting_structure": "a calculated one from the Open Quantum Materials Database"}, "ground_state": {"method": "r²SCAN+rVV10", "program": "dft", "energy_above_hull_meV_per_atom": 14, "band_gap_eV": 1.06, "magnetic_order": "none"}, "notes_on_the_results": {"notes": ["The gap with spin–orbit coupling is HSE06's, less the 0.01 eV that the coupling takes from the gap in r²SCAN on this structure."]}, "run_times": {"this_property": ["HSE06 single point with band energies (10 atoms, 60 k-points, bands at 6 k-points): 35 s on 16 vCPUs (Intel Xeon).", "r²SCAN single point, 2 runs (10 atoms): 7 s (32 k-points) and 16 s (135 k-points) on 4 vCPUs (Intel Xeon).", "r²SCAN single point with band energies (10 atoms, 32 k-points, bands at 76 k-points): 11 s on 16 vCPUs (Intel Xeon).", "r²SCAN single point with band energies, 2 runs (10 atoms, 32 k-points): 11 s (bands at 11 k-points) and 15 s (bands at 27 k-points) on 4 vCPUs (Intel Xeon).", "r²SCAN+SOC single point with band energies (10 atoms, 32 k-points, with a search for the band edges over many further k-points): 20 s on 16 vCPUs (Intel Xeon).", "Together these used 21 vCPU-minutes.", "Of these, the runs added for a study of the band edges with spin–orbit coupling (methods run: r²SCAN, r²SCAN+SOC) used 12 vCPU-minutes.", "A calculation may also rest on runs that weren't added for it."]}}